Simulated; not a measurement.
{"series": "AlN with n Sc on cation sites, in a cell of 48 formula units, with the dopants filling whole columns along c, stress-free", "what_changes": "the number n", "about": "These values are gathered from the members' own records, and the series may have further members that aren't given here. A pair of members is compared in the methods that have both. The methods disagree on it if two put it in opposite orders, each by more than any stated margin, and it's otherwise too close to tell if one is within that margin. Signs are counted likewise. A percentage is null where the mean size is within the margin. Agreement between methods doesn't show that they're right.", "quantities": [{"quantity": "the rock salt phase's energy over the wurtzite phase's, in meV per formula unit", "methods_and_checks": ["DFT, from structures that the learned potential PET-MAD proposed. Each semilocal functional has its own relaxations, and any other method is a single point on those of r²SCAN+rVV10. Rock salt's cations are always quasi-random. The nearest checks against measurements follow, for r²SCAN+rVV10. The dopant's share past which rock salt is lower than wurtzite, against where it first appears in films: 33% off on 4 values (mark 25%). This missed our marks. It's 49% against 35 to 40% in AlScN, 37% against 58% in ZnMgO, and 19% against 30% in AlCrN."], "members": [{"member": "n = 0 (Al48N48)", "r²SCAN+rVV10": 300.9, "r²SCAN": 342.2, "PBEsol": 208.7, "LDA": 194.0, "HSE06": 290.4, "RPA@r²SCAN": 313.4}, {"member": "n = 8 (Al40Sc8N48)", "r²SCAN+rVV10": 225.9, "r²SCAN": 269.5, "PBEsol": 134.8, "LDA": 116.3, "HSE06": 223.4}, {"member": "n = 12 (Al36Sc12N48)", "r²SCAN+rVV10": 169.0, "r²SCAN": 213.7, "PBEsol": 84.3, "LDA": 63.4, "HSE06": 171.3}, {"member": "n = 16 (Al32Sc16N48)", "r²SCAN+rVV10": 117.7, "r²SCAN": 163.4, "PBEsol": 39.5, "LDA": 16.3, "HSE06": 124.7}, {"member": "n = 20 (Al28Sc20N48)", "r²SCAN+rVV10": 81.0, "r²SCAN": 127.0, "PBEsol": 7.6, "LDA": -16.8, "HSE06": 92.0}, {"member": "n = 24 (Al24Sc24N48)", "r²SCAN+rVV10": 10.1, "r²SCAN": 56.6, "PBEsol": -50.0, "LDA": -72.3, "HSE06": 26.3}], "agreement": {"margin": 2.0, "all methods": {"on_each_member's_sign": {"agree": 4, "disagree": 2}, "on_each_pair's_order": {"agree": 15, "disagree": 0}}, "r²SCAN against r²SCAN+rVV10": {"on_each_member's_sign": {"agree": 6, "disagree": 0}, "on_each_pair's_order": {"agree": 15, "disagree": 0}, "mean_difference": 44.6, "mean_absolute_difference_as_percent_of_the_mean_size": 29.6, "mean_absolute_difference_in_changes_between_members_as_percent_of_their_mean_size": 1.8}, "PBEsol against r²SCAN+rVV10": {"on_each_member's_sign": {"agree": 5, "disagree": 1}, "on_each_pair's_order": {"agree": 15, "disagree": 0}, "mean_difference": -80.0, "mean_absolute_difference_as_percent_of_the_mean_size": 53.0, "mean_absolute_difference_in_changes_between_members_as_percent_of_their_mean_size": 11.3}, "LDA against r²SCAN+rVV10": {"on_each_member's_sign": {"agree": 4, "disagree": 2}, "on_each_pair's_order": {"agree": 15, "disagree": 0}, "mean_difference": -101.0, "mean_absolute_difference_as_percent_of_the_mean_size": 66.7, "mean_absolute_difference_in_changes_between_members_as_percent_of_their_mean_size": 8.6}, "HSE06 against r²SCAN+rVV10": {"on_each_member's_sign": {"agree": 6, "disagree": 0}, "on_each_pair's_order": {"agree": 15, "disagree": 0}, "mean_difference": 3.92, "mean_absolute_difference_as_percent_of_the_mean_size": 5.5, "mean_absolute_difference_in_changes_between_members_as_percent_of_their_mean_size": 9.2}}}, {"quantity": "the wurtzite phase's gap, in eV", "methods_and_checks": ["DFT, from structures that the learned potential PET-MAD proposed. Each semilocal functional has its own relaxations, and any other method is a single point on those of r²SCAN+rVV10. The gap counts a defect's level. The nearest checks against measurements follow. The HSE06 gap, against AlScN, AlBN, AlYN and ZnMgO films: 12% off on 13 values (mark 10%); the changes are 39% off; 7 of 8 go the right way. This missed our marks."], "members": [{"member": "n = 0 (Al48N48)", "r²SCAN+rVV10": 4.89, "r²SCAN": 4.9, "PBEsol": 4.11, "LDA": 4.42, "HSE06": 5.63, "G₀W₀@r²SCAN": 6.42}, {"member": "n = 8 (Al40Sc8N48)", "r²SCAN+rVV10": 3.98, "r²SCAN": 3.99, "PBEsol": 3.5, "LDA": 3.49, "HSE06": 4.89}, {"member": "n = 12 (Al36Sc12N48)", "r²SCAN+rVV10": 3.85, "r²SCAN": 3.87, "PBEsol": 3.39, "LDA": 3.36, "HSE06": 4.76}, {"member": "n = 16 (Al32Sc16N48)", "r²SCAN+rVV10": 3.68, "r²SCAN": 3.72, "PBEsol": 3.21, "LDA": 3.17, "HSE06": 4.56}, {"member": "n = 20 (Al28Sc20N48)", "r²SCAN+rVV10": 3.33, "r²SCAN": 3.4, "PBEsol": 2.83, "LDA": 2.7, "HSE06": 4.18}, {"member": "n = 24 (Al24Sc24N48)", "r²SCAN+rVV10": 2.97, "r²SCAN": 3.11, "PBEsol": 1.81, "LDA": 1.34, "HSE06": 3.79}], "agreement": {"margin": 0.03, "all methods": {"on_each_member's_sign": {"agree": 6, "disagree": 0}, "on_each_pair's_order": {"agree": 15, "disagree": 0}}, "r²SCAN against r²SCAN+rVV10": {"on_each_member's_sign": {"agree": 6, "disagree": 0}, "on_each_pair's_order": {"agree": 15, "disagree": 0}, "mean_difference": 0.0483, "mean_absolute_difference_as_percent_of_the_mean_size": 1.3, "mean_absolute_difference_in_changes_between_members_as_percent_of_their_mean_size": 7.3}, "PBEsol against r²SCAN+rVV10": {"on_each_member's_sign": {"agree": 6, "disagree": 0}, "on_each_pair's_order": {"agree": 15, "disagree": 0}, "mean_difference": -0.642, "mean_absolute_difference_as_percent_of_the_mean_size": 17.0, "mean_absolute_difference_in_changes_between_members_as_percent_of_their_mean_size": 38.0}, "LDA against r²SCAN+rVV10": {"on_each_member's_sign": {"agree": 6, "disagree": 0}, "on_each_pair's_order": {"agree": 15, "disagree": 0}, "mean_difference": -0.703, "mean_absolute_difference_as_percent_of_the_mean_size": 18.6, "mean_absolute_difference_in_changes_between_members_as_percent_of_their_mean_size": 53.2}, "HSE06 against r²SCAN+rVV10": {"on_each_member's_sign": {"agree": 6, "disagree": 0}, "on_each_pair's_order": {"agree": 15, "disagree": 0}, "mean_difference": 0.852, "mean_absolute_difference_as_percent_of_the_mean_size": 22.5, "mean_absolute_difference_in_changes_between_members_as_percent_of_their_mean_size": 9.8}}}, {"quantity": "the barrier to uniform reversal by the layered hexagonal structure, in meV per formula unit", "methods_and_checks": ["DFT, from structures that the learned potential PET-MAD proposed. Each semilocal functional has its own relaxations, and any other method is a single point on those of r²SCAN+rVV10. A barrier is its top over the starting state, so it leaves out the larger climb from any lower structure on the way. Barriers have no measured values. The nearest checks against measurements follow, for r²SCAN+rVV10. The steepest slope of a uniform reversal's energy against its polarisation, in stress-free cells, against alloy films' coercive fields: 4.0 times as large on 9 values (mark 50%). This missed our marks. In clamped AlScN it's 6 times. Films switch by nuclei and moving walls. That slope's relative changes, against those of coercive fields: the changes are 39% off; 12 of 14 go the right way. This met our marks."], "members": [{"member": "n = 0 (Al48N48)", "r²SCAN+rVV10": 226.2, "r²SCAN": 234.8, "PBEsol": 194.5, "LDA": 194.1, "HSE06": 223.6, "RPA@r²SCAN": 243.0}, {"member": "n = 8 (Al40Sc8N48)", "r²SCAN+rVV10": 166.9, "r²SCAN": 176.6, "PBEsol": 129.6, "LDA": 125.7, "HSE06": 163.0}, {"member": "n = 12 (Al36Sc12N48)", "r²SCAN+rVV10": 137.1, "r²SCAN": 147.5, "PBEsol": 100.3, "LDA": 94.9, "HSE06": 132.9}, {"member": "n = 16 (Al32Sc16N48)", "r²SCAN+rVV10": 108.5, "r²SCAN": 119.1, "PBEsol": 72.2, "LDA": 65.5, "HSE06": 104.1}, {"member": "n = 20 (Al28Sc20N48)", "r²SCAN+rVV10": 73.7, "r²SCAN": 83.8, "PBEsol": 39.5, "LDA": 31.8, "HSE06": 70.0}, {"member": "n = 24 (Al24Sc24N48)", "note": "Its own record lists a doubt. In PBEsol the band by the layered hexagonal structure settled on another way than in r²SCAN+rVV10, so its top (12.3 meV per formula unit) isn't counted as this route's barrier. In LDA the band by the layered hexagonal structure doubles back, so its top (8.4 meV per formula unit) isn't counted as this route's barrier.", "r²SCAN+rVV10": 40.7, "r²SCAN": 50.1, "HSE06": 37.3}], "agreement": {"margin": 2.0, "all methods": {"on_each_member's_sign": {"agree": 6, "disagree": 0}, "on_each_pair's_order": {"agree": 15, "disagree": 0}}, "r²SCAN against r²SCAN+rVV10": {"on_each_member's_sign": {"agree": 6, "disagree": 0}, "on_each_pair's_order": {"agree": 15, "disagree": 0}, "mean_difference": 9.8, "mean_absolute_difference_as_percent_of_the_mean_size": 7.8, "mean_absolute_difference_in_changes_between_members_as_percent_of_their_mean_size": 1.1}, "HSE06 against r²SCAN+rVV10": {"on_each_member's_sign": {"agree": 6, "disagree": 0}, "on_each_pair's_order": {"agree": 15, "disagree": 0}, "mean_difference": -3.7, "mean_absolute_difference_as_percent_of_the_mean_size": 2.9, "mean_absolute_difference_in_changes_between_members_as_percent_of_their_mean_size": 0.9}, "PBEsol against r²SCAN+rVV10": {"on_each_member's_sign": {"agree": 5, "disagree": 0}, "on_each_pair's_order": {"agree": 10, "disagree": 0}, "mean_difference": -35.3, "mean_absolute_difference_as_percent_of_the_mean_size": 24.7, "mean_absolute_difference_in_changes_between_members_as_percent_of_their_mean_size": 3.8}, "LDA against r²SCAN+rVV10": {"on_each_member's_sign": {"agree": 5, "disagree": 0}, "on_each_pair's_order": {"agree": 10, "disagree": 0}, "mean_difference": -40.1, "mean_absolute_difference_as_percent_of_the_mean_size": 28.1, "mean_absolute_difference_in_changes_between_members_as_percent_of_their_mean_size": 6.3}}}, {"quantity": "the barrier on the lowest free path found, in meV per formula unit", "methods_and_checks": ["DFT, from structures that the learned potential PET-MAD proposed. Each semilocal functional has its own relaxations, and any other method is a single point on those of r²SCAN+rVV10. A barrier is its top over the starting state, so it leaves out the larger climb from any lower structure on the way. On a free path the rows of atoms needn't reverse in step, so its barrier depends on the cell's size. The main method is r²SCAN+rVV10. The other methods have only the saddle that is highest in the main one. Barriers have no measured values. The nearest checks against measurements follow, for r²SCAN+rVV10. The steepest slope of a uniform reversal's energy against its polarisation, in stress-free cells, against alloy films' coercive fields: 4.0 times as large on 9 values (mark 50%). This missed our marks. In clamped AlScN it's 6 times. Films switch by nuclei and moving walls. That slope's relative changes, against those of coercive fields: the changes are 39% off; 12 of 14 go the right way. This met our marks."], "members": [{"member": "n = 0 (Al48N48)", "r²SCAN+rVV10": 95.0, "r²SCAN": 91.4, "PBEsol": 92.5, "LDA": 96.0, "HSE06": 92.0}, {"member": "n = 8 (Al40Sc8N48)", "r²SCAN+rVV10": 81.7, "r²SCAN": 79.0, "PBEsol": 78.4, "LDA": 81.2, "HSE06": 78.7}, {"member": "n = 12 (Al36Sc12N48)", "r²SCAN+rVV10": 76.3, "r²SCAN": 74.1, "PBEsol": 73.3, "LDA": 75.7, "HSE06": 73.4}, {"member": "n = 16 (Al32Sc16N48)", "note": "Its own record lists a doubt. In LDA no saddle was found near the free path's top, so it has no value there.", "r²SCAN+rVV10": 76.9, "r²SCAN": 74.6, "PBEsol": 72.3, "HSE06": 72.8}, {"member": "n = 20 (Al28Sc20N48)", "note": "Its own record lists a doubt. In LDA no saddle was found near the free path's top, so it has no value there.", "r²SCAN+rVV10": 56.3, "r²SCAN": 58.8, "PBEsol": 38.0, "HSE06": 53.9}, {"member": "n = 24 (Al24Sc24N48)", "note": "Its own record lists a doubt. In r²SCAN and LDA no saddle was found near the free path's top, so it has no value there.", "r²SCAN+rVV10": 33.6, "PBEsol": 11.6, "HSE06": 31.1}], "agreement": {"margin": 2.0, "all methods": {"on_each_member's_sign": {"agree": 6, "disagree": 0}, "on_each_pair's_order": {"agree": 14, "disagree": 0, "too_close_to_tell": 1}}, "PBEsol against r²SCAN+rVV10": {"on_each_member's_sign": {"agree": 6, "disagree": 0}, "on_each_pair's_order": {"agree": 14, "disagree": 0, "too_close_to_tell": 1}, "mean_difference": -8.95, "mean_absolute_difference_as_percent_of_the_mean_size": 12.8, "mean_absolute_difference_in_changes_between_members_as_percent_of_their_mean_size": 37.7}, "HSE06 against r²SCAN+rVV10": {"on_each_member's_sign": {"agree": 6, "disagree": 0}, "on_each_pair's_order": {"agree": 14, "disagree": 0, "too_close_to_tell": 1}, "mean_difference": -2.98, "mean_absolute_difference_as_percent_of_the_mean_size": 4.3, "mean_absolute_difference_in_changes_between_members_as_percent_of_their_mean_size": 2.6}, "r²SCAN against r²SCAN+rVV10": {"on_each_member's_sign": {"agree": 5, "disagree": 0}, "on_each_pair's_order": {"agree": 9, "disagree": 0, "too_close_to_tell": 1}, "mean_difference": -1.66, "mean_absolute_difference_as_percent_of_the_mean_size": 3.4, "mean_absolute_difference_in_changes_between_members_as_percent_of_their_mean_size": 15.3}, "LDA against r²SCAN+rVV10": {"on_each_member's_sign": {"agree": 3, "disagree": 0}, "on_each_pair's_order": {"agree": 3, "disagree": 0}, "mean_difference": -0.0333, "mean_absolute_difference_as_percent_of_the_mean_size": 0.8, "mean_absolute_difference_in_changes_between_members_as_percent_of_their_mean_size": 8.6}}}, {"quantity": "the polarisation that reverses by the layered hexagonal structure, in μC/cm²", "methods_and_checks": ["DFT, from structures that the learned potential PET-MAD proposed. Each semilocal functional has its own relaxations, and any other method is a single point on those of r²SCAN+rVV10. The nearest checks against measurements follow, for r²SCAN+rVV10. The polarisation, against the remanent one of AlScN, AlBN, AlYN, AlGdN, GaScN and ZnMgO films: 7% off on 15 values (mark 10%); the changes are 37% off; 6 of 6 go the right way. This met our marks."], "members": [{"member": "n = 0 (Al48N48)", "r²SCAN+rVV10": 135.0, "r²SCAN": 134.7, "PBEsol": 133.8, "LDA": 136.0}, {"member": "n = 8 (Al40Sc8N48)", "r²SCAN+rVV10": 122.4, "r²SCAN": 122.4, "PBEsol": 121.4, "LDA": 123.0}, {"member": "n = 12 (Al36Sc12N48)", "r²SCAN+rVV10": 116.6, "r²SCAN": 116.8, "PBEsol": 115.4, "LDA": 116.5}, {"member": "n = 16 (Al32Sc16N48)", "r²SCAN+rVV10": 110.6, "r²SCAN": 111.3, "PBEsol": 109.2, "LDA": 109.7}, {"member": "n = 20 (Al28Sc20N48)", "r²SCAN+rVV10": 100.3, "r²SCAN": 101.9, "PBEsol": 97.4, "LDA": 95.4}, {"member": "n = 24 (Al24Sc24N48)", "r²SCAN+rVV10": 88.1, "r²SCAN": 91.6, "PBEsol": 66.5, "LDA": 51.2}], "agreement": {"margin": 0.3, "all methods": {"on_each_member's_sign": {"agree": 6, "disagree": 0}, "on_each_pair's_order": {"agree": 15, "disagree": 0}}, "r²SCAN against r²SCAN+rVV10": {"on_each_member's_sign": {"agree": 6, "disagree": 0}, "on_each_pair's_order": {"agree": 15, "disagree": 0}, "mean_difference": 0.95, "mean_absolute_difference_as_percent_of_the_mean_size": 0.9, "mean_absolute_difference_in_changes_between_members_as_percent_of_their_mean_size": 7.9}, "PBEsol against r²SCAN+rVV10": {"on_each_member's_sign": {"agree": 6, "disagree": 0}, "on_each_pair's_order": {"agree": 15, "disagree": 0}, "mean_difference": -4.88, "mean_absolute_difference_as_percent_of_the_mean_size": 4.4, "mean_absolute_difference_in_changes_between_members_as_percent_of_their_mean_size": 35.3}, "LDA against r²SCAN+rVV10": {"on_each_member's_sign": {"agree": 6, "disagree": 0}, "on_each_pair's_order": {"agree": 15, "disagree": 0}, "mean_difference": -6.87, "mean_absolute_difference_as_percent_of_the_mean_size": 6.6, "mean_absolute_difference_in_changes_between_members_as_percent_of_their_mean_size": 67.4}}}]}